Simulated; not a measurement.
{"formula": "Cu2MgO4", "space_group": "I4_1/a", "property": "point defect", "of": {"defect": "O vacancy"}, "method": {"name": "r²SCAN supercell at one k-point, searched from several starting structures in PBEsol, corrected for its size, and set against HSE06's band edges", "program": "VASP 6.6.1, with our DFT code for the band edges and the permittivity, and pydefect 0.10.1 for the correction", "known_error": "Seven anion vacancies' levels were 0.6 eV from measured ones on average; formation energies were 0.5 eV off for Schottky and Frenkel pairs, nearly all in halides, and a like calculation of neutral oxygen vacancies was 0.8 eV off."}, "notes": ["Charges from +2 to 0 were calculated, in a supercell of 84 atoms whose images lie 9.7 Å apart. There, at one mean-value k-point, away from Γ, VASP relaxed six defect structures with PBEsol, and then, with r²SCAN, the best at each charge that the defect held. A relaxation stops, often at its first step in the second functional, once it is predicted to gain under 4 meV more in the first or 8 meV in the second, and that gain is counted. One that runs out of steps may have up to 50 meV left. The size correction (after Kumagai and Oba) uses a static permittivity of 11 to 24 by axis.", "The remaining notes are on the crystal's structure and ground state.", "In our tests on oxides and fluorides of Cu or Ag that is beyond divalent, the gap in r²SCAN was typically 45 to 65% narrower than HSE06's, which may itself be too wide."], "caution": "Some of these results are doubtful; see the notes after them.", "values": {"host_band_gap_eV": 2.12, "stable_charges": [2, 1, 0], "further_charges_may_be_stable": true, "transition_levels": [{"charges": "+2/+1", "above_valence_band_eV": 0.81, "below_conduction_band_eV": 1.31}, {"charges": "+1/0", "above_valence_band_eV": 1.35, "below_conduction_band_eV": 0.77}], "formation_energy_with_fermi_level_at_valence_band_top_eV": {"+2": -0.36, "+1": 0.45, "0": 1.8}, "formation_energy_with_fermi_level_in_mid_gap_eV": 1.51, "growth_for_these_energies": {"chemical_potentials_from_elements_at_0_K_eV": {"O": 0.0}, "in_equilibrium_with": ["the phases into which the crystal would decompose, in its place"]}, "unpaired_electrons": {"+2": 0, "+1": 1, "0": 0}, "capture_of_a_carrier": {"charge_before": 2, "captures": "electron", "zero_phonon_line_eV": 1.31, "relaxation_energy_eV": 0.19, "mean_phonon_energy_meV": 44, "huang_rhys_factor": 4.3, "classical_barrier_to_nonradiative_capture_eV": 1.64, "emission_peak_if_radiative_eV": 1.12, "emission_width_at_300_K_eV": 0.26}}, "structure": {"origin_choice": 2, "cell": {"a": 5.368, "c": 9.313}, "sites": [["Cu", "8c", 0, 0, 0], ["Mg", "4b", 0, 0.25, 0.625], ["O", "16f", 0.1569, 0.0468, 0.8272]], "relaxed_in": "r²SCAN", "starting_structure": "a calculated one from the Materials Project"}, "ground_state": {"method": "r²SCAN", "program": "our DFT code", "energy_above_hull_meV_per_atom": 12, "magnetic_order": "none"}, "notes_on_the_results": {"notes": ["Aligned by the mean electrostatic potential, HSE06's valence-band top lies 0.93 eV below r²SCAN's, and its conduction-band bottom 0.33 eV above r²SCAN's, whose gap is 0.86 eV with the supercell's settings. Unless it is said below, a deep level stays put while those edges move, so its depth changes by that edge's shift.", "At a charge of +2, its 2 nearest Cu (at first 1.83 Å away) move about 0.1 Å outwards, and its nearest Mg (at first 2.19 Å away) moves about 0.25 Å outwards. At a charge of +1, with one unpaired electron and 64% of the atoms' spin on two Cu and two O, its 2 nearest Cu (at first 1.83 Å away) move by under 0.05 Å on average, and its nearest Mg (at first 2.19 Å away) moves about 0.2 Å outwards. At a charge of 0, its 2 nearest Cu (at first 1.83 Å away) move about 0.1 Å inwards, and its nearest Mg (at first 2.19 Å away) moves about 0.2 Å outwards.", "By these energies the crystal can't form from O₂ at 1000 K and 1 bar (−1.10 eV for O), so, of the growths that its competing phases allow, the one that needs the least of that gas is taken, whether or not it is the best. These energies put the crystal 10 meV per atom above its competing phases of other formulas, which is within the functional's error, so it is taken as level with them, which narrows the chemical potentials' range or fixes them.", "At a charge of +2 the defect can capture an electron from the conduction-band bottom, which frees 1.31 eV. The atoms then move, by 1.7 amu^½ Å in mass-weighted distance, and give 0.19 eV to phonons, so the emission peaks at 1.12 eV. Of that relaxation, 0.08 eV is the correction for the cell's size, mostly for the ions' polarisation beyond it. The motion and its forces are only those within the cell. By the forces that set off that motion, the phonons' mean energy is 44 meV, and so the Huang–Rhys factor is 4.3. That makes the band 0.21 eV wide at half its height in the cold, and 0.26 eV at 300 K. The two states' parabolas cross 1.6 eV up, which is the classical barrier to capture without light. Any error in HSE06's gap passes into these energies. Stiff modes rule the phonons' mean energy, so the Huang–Rhys factor is a lower bound. In our tests in GaN, this method's emission peaks were 0.15 to 0.9 eV too low.", "No run was made at a negative charge, since the search stops where PBEsol shows no level of the defect's own for more electrons, so such a state isn't ruled out.", "With the Fermi level less than 0.18 eV above the valence-band top its energy is below zero, so it would form until it had pushed the Fermi level back.", "The level (+2/+1) lies inside r²SCAN's own valence band, and would leave the gap if it moved with that edge to HSE06's.", "The remaining notes are on the crystal's structure and ground state.", "The crystal's relaxation moved far from the starting structure."]}, "run_times": {"this_property": ["Our DFT code, r²SCAN single point (14 atoms, 75 k-points): 6 s on 4 vCPUs (AMD EPYC).", "Our DFT code, HSE06 single point with band energies (14 atoms, 5×5×5 k-mesh, bands at 1 k-point): 52 s on 16 vCPUs (AMD EPYC).", "Our DFT code, r²SCAN single point with band energies (14 atoms, 128 k-points, bands at 4 k-points): 9 s on 4 vCPUs (AMD EPYC).", "Our DFT code, r²SCAN DFPT Γ-point phonons, permittivity and Born charges with their ground state (14 atoms, 6×6×6 k-mesh, further k-points of its own for the field's response): 41 s on 16 vCPUs (AMD EPYC).", "pydefect, finite-size charge corrections, 8 runs: 2 to 3 s each on 4 vCPUs, summing to 19 s.", "Its runs, timed or not, include those on the perfect crystal, and any on an element, but not those behind its hull of competing phases."]}}